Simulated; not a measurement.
{"formula": "TaP2", "space_group": "C2/m", "property": "electric field gradients and quadrupole couplings", "method": {"name": "r²SCAN", "program": "dft", "known_error": "In our tests on 74 crystals, 83 quadrupole couplings of various elements lay typically 10% from the measured ones, and within 25% four times in five, though small ones can be far off."}, "notes": ["The gradients are for atoms at rest. Vzz is the tensor's principal value of largest size. A coupling is the size of eQVzz/h, for the isotope's tabulated quadrupole moment Q (Stone, IAEA, INDC(NDS)-0833, 2021). A site's number counts its element's sites in the structure's order.", "Spin–orbit coupling is left out, which can move the gradients at and beside Ta. In our tests it moved some heavy elements' by next to nothing, and Bi's in Bi₂Se₃ by over half."], "caution": "Some of these results are doubtful; see the notes after them.", "structure": {"cell": {"a": 8.86, "b": 3.292, "c": 7.521, "beta": 119.3}, "sites": [["Ta", "4i", 0.1601, 0, 0.2004], ["P", "4i", 0.133, 0, 0.5256], ["P", "4i", 0.4038, 0, 0.1001]], "relaxed_in": "r²SCAN", "starting_structure": "a calculated one, made by putting other elements into a structure from the Materials Project or the Crystallography Open Database and relaxing it with the learned potential PET-OMat"}, "values": {"sites": {"Ta": {"Vzz_1e21_V_per_m2": -12.9, "asymmetry": 0.84, "Vzz_axis": "at 40° to its shortest bond (to P)", "isotope": "181Ta", "quadrupole_coupling_size_MHz": 989, "highest_NQR_line_MHz": 196}, "P1": {"Vzz_1e21_V_per_m2": -6.8, "asymmetry": 0.6}, "P2": {"Vzz_1e21_V_per_m2": -2.54, "asymmetry": 0.33}}}, "ground_state": {"method": "r²SCAN", "program": "dft", "energy_above_hull_meV_per_atom": 0, "magnetic_order": "none"}, "notes_on_the_results": {"notes": ["By Löwdin's projections, Ta's d orbitals hold 4.09 electrons, and dxy + dx²−y² − (dxz + dyz)/2 − dz² is −0.11, with z along the axis of Vzz. These counts move charge from anions to cations, so they compare only between sites with like neighbours, and to about 0.03 electron. A positive imbalance makes Vzz more positive, but uneven p orbitals, which aren't counted, often outweigh it.", "At P1 and P2, a coarser mesh of k-points may change the gradient by up to a quarter, or by 0.04 × 10²¹ V/m² where it is small.", "Where the asymmetry is near 1, Vzz's sign and axis say little."]}, "run_times": {"this_property": ["r²SCAN single point with electric field gradients, 2 runs (6 atoms): 9 s (1,920 k-points) and 17 s (4,800 k-points) on 16 vCPUs (AMD EPYC).", "r²SCAN single point (6 atoms, 960 k-points): 22 s on 4 vCPUs (AMD EPYC).", "Together these used 8.4 vCPU-minutes."]}}